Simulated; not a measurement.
{"formula": "GaAlN2", "space_group": "Pmc2_1", "property": "Bader charges", "method": {"name": "r²SCAN, with Bader's analysis of the density", "program": "our DFT code", "known_error": "In our tests on over 100 crystals, our DFT code's and VASP's mean charges of an element differed by 0.01 e in the median, and by about 0.3 e at most, in perchlorates, where our DFT code's match a calculation with all the electrons."}, "notes": ["A Bader charge is not an oxidation state: in a salt it's usually smaller, and in an alloy it also counts how the atoms share the space.", "Our own script averages the atoms' charges, and gives any maximum of the density on a bond between two like atoms of a non-metal or metalloid to those atoms.", "The remaining notes are on the crystal's structure and ground state.", "The gap in r²SCAN is typically 20 to 30% too narrow, by our tests."], "values": {"mean_charges_e": {"Ga": 1.65, "Al": 2.49, "N": -2.07}, "mean_basin_volumes_Å3": {"Ga": 9.1, "Al": 3.8, "N": 15.3}}, "structure": {"cell": {"a": 3.145, "b": 5.438, "c": 5.093}, "sites": [["Ga", "2a", 0, 0.1683, 0], ["Al", "2b", 0.5, 0.3342, 0.4995], ["N", "2a", 0, 0.1734, 0.385], ["N", "2b", 0.5, 0.3404, 0.8712]], "relaxed_in": "r²SCAN", "starting_structure": "an ordered model of a disordered alloy, made by putting other elements into a structure from the Materials Project or the Crystallography Open Database and relaxing it with the learned potential PET-OMat"}, "ground_state": {"method": "r²SCAN", "program": "our DFT code", "energy_above_hull_meV_per_atom": 3, "magnetic_order": "none"}, "run_times": {"this_property": ["Our DFT code, r²SCAN single point with Bader charges (8 atoms, 450 k-points): 11 s on 4 vCPUs (AMD EPYC)."]}}